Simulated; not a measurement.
{"formula": "CsAuCl3", "space_group": "I4/mmm", "property": "orbital make-up of the electronic states", "method": {"name": "r²SCAN+rVV10, with Löwdin's projections of the states", "program": "our DFT code", "known_error": "In our tests on 61 crystals, our DFT code and VASP agreed within 0.05 eV on a centre and 1 point on a share nine times in ten, but another choice of orbitals often changes a share by 10 to 60% of itself, and typically moves a centre by 0.1 eV, or by 0.3 for an early metal's d and 0.7 for a metal's p."}, "notes": ["Our DFT code projects the states on free atoms' orbitals, made orthogonal by Löwdin's method, and our own script averages over energy, so counts and shares are approximate.", "A shell's centre is the mean energy of the middle 80% of its filled states, over all its element's atoms, and its marks are the means around their 10% and 90% points. Its count includes its share of the bonds, so a formally empty shell has one too.", "Energies are from the valence-band top, and states are counted down to −12 eV, or −17 for Cs 5p and Cl 3p. A shell may have gaps between its marks, so its centre is a mean and needn't be a level. Weight in a distant band can pull a mark far out, and the centre too.", "The shares of the highest filled and the lowest empty state are means over any states that are degenerate with them. Those within 0.3 eV can differ, since a flatter band nearby can outweigh that state.", "The rest of the states lies in shells that aren't named, such as most elements' outer s, or in no orbital, as between the atoms. Most metals' empty p shells aren't projected on, so their neighbours' counts and shares take in part of that weight.", "The empty d shell of Cs isn't projected on, so the other atoms' shares take in part of that weight.", "These states are calculated without spin–orbit coupling, which would split Au 5d and Cs 5p."], "caution": "The crystal's structure or ground state is in some doubt; see the notes after the results.", "values": {"filled_shells": {"Cs 5p": {"electrons_per_atom": 6.0, "centre_eV": -7.28, "lower_mark_eV": -7.4, "upper_mark_eV": -7.1}, "Au 5d": {"electrons_per_atom": 9.3, "centre_eV": -3.38, "lower_mark_eV": -5.8, "upper_mark_eV": -1.3}, "Cl 3p": {"electrons_per_atom": 5.5, "centre_eV": -2.83, "lower_mark_eV": -5.5, "upper_mark_eV": -1.4}}, "shares_within_0.3_eV_of_the_valence_band_top_percent": {"Cl 3p": 39, "Au 5d": 38, "the rest": 23}, "shares_within_0.3_eV_of_the_conduction_band_bottom_percent": {"Cl 3p": 58, "Au 5d": 36, "the rest": 6}, "shares_of_the_highest_filled_state_percent": {"Cl 3p": 41, "Au 5d": 38, "the rest": 21}, "shares_of_the_lowest_empty_state_percent": {"Cl 3p": 59, "Au 5d": 35, "the rest": 6}}, "structure": {"cell": {"a": 7.342, "c": 10.799}, "sites": [["Cs", "4d", 0, 0.5, 0.25], ["Au", "2a", 0, 0, 0], ["Au", "2b", 0, 0, 0.5], ["Cl", "4e", 0, 0, 0.2143], ["Cl", "8h", 0.2744, 0.2744, 0]], "relaxed_in": "r²SCAN+rVV10", "starting_structure": "a measured one from the Crystallography Open Database"}, "ground_state": {"method": "r²SCAN+rVV10", "program": "our DFT code", "energy_above_hull_meV_per_atom": 0, "magnetic_order": "none"}, "notes_on_the_results": {"notes": ["The highest energy at which Cs 5p holds most of the states is −7.15 eV, and the next band begins 0.55 eV above that.", "The remaining notes are on the crystal's structure and ground state.", "In our tests on compounds of Rh, Ir, Pd, Pt or Au with oxygen or a halogen, so narrow a gap in r²SCAN+rVV10 was typically 45 to 65% narrower than HSE06's, which may itself be too wide."]}, "run_times": {"this_property": ["Our DFT code, r²SCAN+rVV10 single point with density of states (10 atoms, 6×6×6 k-mesh, 11×11×11 k-mesh for the density of states): 19 s on 16 vCPUs (AMD EPYC)."]}}